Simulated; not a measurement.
{"formula": "Ba3OsO6", "space_group": "P-1", "property": "electric field gradients and quadrupole couplings", "method": {"name": "r²SCAN", "program": "dft", "known_error": "These runs use the DFT code's usual PAW data, as the ground state did."}, "notes": ["The gradients are for atoms at rest. Vzz is the tensor's principal value of largest size. A coupling is the size of eQVzz/h, for the isotope's tabulated quadrupole moment Q (Stone, IAEA, INDC(NDS)-0833, 2021). A site's number counts its element's sites in the structure's order.", "Spin–orbit coupling is left out, which can move the gradients at and beside Os. In our tests it moved some heavy elements' by next to nothing, and Bi's in Bi₂Se₃ by over half.", "We haven't compared a gradient at Os with measurement, so the known error doesn't cover it.", "The gradients are those of the magnetic state, whose order, uneven filling of the orbitals or slight distortion can give a site a gradient or an asymmetry that the structure's symmetry forbids. Where it makes a site's atoms differ, the largest is given. An NQR line leaves out the hyperfine field of that order, which would split it.", "The gradient at Os depends on how its open d shell is filled, which spin–orbit coupling, left out here, can change. In our tests on four salts of Fe with nearly degenerate d orbitals, the splittings were mostly 1.6 to 3 times too large.", "The remaining notes are on the crystal's structure and ground state.", "Without a U, r²SCAN can turn an insulating oxide or halide with moments into a metal.", "The magnetic orders were compared without spin–orbit coupling, which is strong on Os, and can change which is lowest.", "r²SCAN can give a metal moments that are too large, or that the real one lacks, and can choose the wrong order."], "caution": "Some of these results are doubtful; see the notes after them.", "structure": {"cell": {"a": 5.993, "b": 6.099, "c": 6.275, "alpha": 118.33, "beta": 90.52, "gamma": 119.06}, "sites": [["Ba", "1a", 0, 0, 0], ["Ba", "2i", 0.2459, 0.4902, 0.727], ["Os", "1f", 0.5, 0, 0.5], ["O", "2i", 0.2211, 0.0027, 0.3549], ["O", "2i", 0.2542, 0.5619, 0.3346], ["O", "2i", 0.3832, 0.0629, 0.7933]], "relaxed_in": "r²SCAN", "starting_structure": "a calculated one, made by putting other elements into a structure from the Materials Project or the Crystallography Open Database and relaxing it with the learned potential PET-OMat"}, "values": {"sites": {"Ba1": {"Vzz_1e21_V_per_m2": -10.1, "asymmetry": 0.48, "isotope": "137Ba", "quadrupole_coupling_size_MHz": 57.8, "highest_NQR_line_MHz": 30.0}, "Ba2": {"Vzz_1e21_V_per_m2": -6.17, "asymmetry": 0.71, "isotope": "137Ba", "quadrupole_coupling_size_MHz": 35.2, "highest_NQR_line_MHz": 19.0}, "Os": {"Vzz_1e21_V_per_m2": -17.3, "asymmetry": 0.08, "Vzz_axis": "towards a neighbouring O", "isotope": "189Os", "quadrupole_coupling_size_MHz": 359, "highest_NQR_line_MHz": 180}, "O1": {"Vzz_1e21_V_per_m2": 3.32, "asymmetry": 0.99, "isotope": "17O", "quadrupole_coupling_size_MHz": 2.06, "highest_NQR_line_MHz": 0.545}, "O2": {"Vzz_1e21_V_per_m2": 5.06, "asymmetry": 0.15, "isotope": "17O", "quadrupole_coupling_size_MHz": 3.13, "highest_NQR_line_MHz": 0.935}, "O3": {"Vzz_1e21_V_per_m2": -3.51, "asymmetry": 0.81, "isotope": "17O", "quadrupole_coupling_size_MHz": 2.17, "highest_NQR_line_MHz": 0.593}}}, "ground_state": {"method": "r²SCAN", "program": "dft", "energy_above_hull_meV_per_atom": 26, "magnetic_order": "antiferromagnetic"}, "notes_on_the_results": {"notes": ["By Löwdin's projections in the DFT code, Os's d orbitals hold 5.57 electrons, and dxy + dx²−y² − (dxz + dyz)/2 − dz² is −0.39, with z along the axis of Vzz. These counts move charge from anions to cations, so they compare only between sites with like neighbours, and to about 0.03 electron. A positive imbalance makes Vzz more positive, but uneven p orbitals, which aren't counted, often outweigh it.", "At Ba1, Ba2, O1, O2 and O3, a coarser mesh of k-points may change the gradient by up to a quarter, or by 0.04 × 10²¹ V/m² where it is small.", "Where the asymmetry is near 1, Vzz's sign and axis say little.", "The remaining notes are on the crystal's structure and ground state.", "The crystal's relaxation began in space group C2/m with 10 atoms in the primitive cell, and didn't keep that symmetry."]}, "run_times": {"this_property": ["r²SCAN single point with electric field gradients (20 atoms, 540 k-points, spin-polarised): 2.4 min on 16 vCPUs (Intel Xeon).", "r²SCAN single point with electric field gradients on a coarser k-mesh as a check (20 atoms, 280 k-points, spin-polarised): 62 s on 16 vCPUs (Intel Xeon).", "r²SCAN single point (20 atoms, 256 k-points, spin-polarised): 3.2 min on 16 vCPUs (Intel Xeon).", "Together these used 1.8 vCPU-hours."]}}